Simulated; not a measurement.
{"formula": "C24H12I4N2", "space_group": "P-1", "property": "band gap", "method": {"name": "HSE06, without phonons or spin–orbit coupling, but for the values that name the coupling", "program": "dft", "known_error": ""}, "notes": ["The change that spin–orbit coupling makes to the gap is from HSE06 made self-consistent with it.", "Coordinates of k are in the reciprocal axes of the conventional cell."], "values": {"band_gap_eV": 2.06, "gap_type": "direct", "valence_top_at": "zone-boundary point k = (0, 0, 0.5)", "conduction_bottom_at": "zone-boundary point k = (0, 0, 0.5)", "least_direct_gap_eV": 2.06, "band_gap_with_spin_orbit_eV": 1.97, "least_direct_gap_with_spin_orbit_eV": 1.97}, "structure": {"cell": {"a": 4.135, "b": 7.189, "c": 18.991, "alpha": 96.06, "beta": 94.59, "gamma": 99.16}, "sites": [["C", "2i", 0.0059, 0.3015, 0.2878], ["C", "2i", 0.0137, 0.4429, 0.4704], ["C", "2i", 0.0429, 0.341, 0.4163], ["C", "2i", 0.0872, 0.2358, 0.3521], ["C", "2i", 0.1925, 0.063, 0.2215], ["C", "2i", 0.2226, 0.0643, 0.3502], ["C", "2i", 0.2778, 0.9775, 0.2824], ["C", "2i", 0.3019, 0.9786, 0.4111], ["C", "2i", 0.4132, 0.8086, 0.277], ["C", "2i", 0.418, 0.4616, 0.9688], ["C", "2i", 0.4333, 0.8143, 0.4045], ["C", "2i", 0.4899, 0.7291, 0.3374], ["H", "2i", 0.1008, 0.5703, 0.7129], ["H", "2i", 0.2384, 0.0002, 0.1695], ["H", "2i", 0.254, 0.0421, 0.4627], ["H", "2i", 0.4532, 0.744, 0.2248], ["H", "2i", 0.4065, 0.4003, 0.6657], ["H", "2i", 0.4924, 0.7471, 0.4512], ["N", "2i", 0.0563, 0.217, 0.2241], ["I", "2i", 0.2158, 0.6116, 0.8906], ["I", "2i", 0.3353, 0.1673, 0.9397]], "relaxed_in": "r²SCAN+rVV10", "starting_structure": "a measured one from the Crystallography Open Database"}, "ground_state": {"method": "r²SCAN+rVV10", "program": "dft", "energy_above_hull_meV_per_atom": 388, "band_gap_eV": 1.36, "band_gap_with_spin_orbit_eV": 1.29, "magnetic_order": "none"}, "notes_on_the_results": {"notes": ["The remaining notes are on the crystal's structure and ground state.", "Its volume ends 6% smaller than in the measured structure from which it began. The calculation leaves out thermal and zero-point expansion."]}, "run_times": {"this_property": ["HSE06 single point with band energies (42 atoms, 30 k-points, bands at 6 k-points): 62 s on 32 vCPUs (Intel Xeon).", "HSE06 single point with band energies (42 atoms, 12 k-points, bands at 1 k-point): 46 s on 16 vCPUs (Intel Xeon).", "HSE06+SOC single point with band energies (42 atoms, 12 k-points, bands at 1 k-point): 3.1 min on 32 vCPUs (Intel Xeon).", "Together these used 2.4 vCPU-hours."]}}